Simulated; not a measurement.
{"formula": "Th7Fe3", "space_group": "P6_3mc", "property": "altermagnetism and spin splitting", "method": {"name": "r²SCAN", "program": "dft", "known_error": "Its classing of a given order agreed with a second analysis for all 137 antiferromagnets in our tests, and r²SCAN overstated the largest splitting by 40% in the one metal that we set against photoemission (Yang et al., arXiv:2405.12575)."}, "notes": ["The remaining notes are on the crystal's structure and ground state.", "r²SCAN puts the magnetic metals Cr, Fe and Co too low in energy beside many of their compounds, so one that has been made can seem unstable, most of all where that element is among its competing phases.", "r²SCAN can give a metal moments that are too large, or that the real one lacks, and can choose the wrong order."], "values": {"is_altermagnet": true, "largest_spin_moment_within_a_sphere_μB": 1.01, "wave_type": "g", "mean_splitting_in_the_top_1_eV_of_filled_states_eV": 0.018, "mean_splitting_in_the_bottom_1_eV_of_empty_states_eV": 0.017, "largest_splitting_in_those_filled_states_eV": 0.124, "largest_spin_polarisation_of_a_current_percent": 0, "is_clearly_below_other_sorts_of_order": null, "best_other_order_less_best_altermagnet_meV_per_magnetic_atom": 5.4}, "structure": {"cell": {"a": 9.642, "c": 6.283}, "sites": [["Th", "2b", "1/3", "2/3", 0], ["Th", "6c", 0.1241, 0.8759, 0.2275], ["Th", "6c", 0.4581, 0.5419, 0.5262], ["Fe", "6c", 0.1828, 0.8172, 0.765]], "relaxed_in": "r²SCAN", "starting_structure": "a calculated one from the Materials Project"}, "ground_state": {"method": "r²SCAN", "program": "dft", "energy_above_hull_meV_per_atom": 73, "magnetic_order": "antiferromagnetic"}, "notes_on_the_results": {"notes": ["In the calculated order, spins are parallel out to 4.35 Å, and opposed in all of the Fe–Fe pairs at 4.38 Å and in none at 5.29 Å. The real crystal's pattern can be another.", "It is an altermagnet, of g-wave type. No translation or inversion takes one spin's atoms to the other's, but a sixfold screw rotation does. So the two spins' bands are split, with a sign that changes across four surfaces through Γ. Of the orders that were searched, the best that isn't an altermagnet lies 5.4 meV per Fe higher. An order that alternates from cell to cell is no altermagnet. For each of the 3 distinct ways to double the cell, the one that is most like this order was also run, with no atom moved from this order's own relaxed structure. The lowest of those, which alternates across the (100) planes, lies 8.9 meV per Fe higher. The energy that is given for the best other order counts the lowest of the doubled cells too.", "The splittings leave out spin–orbit coupling, and are between each band and the same band of the other spin at its k-point. A mean splitting is over a mesh of 251 k-points that is skewed to keep off the planes where symmetry allows no splitting. The largest splitting found in the top 1 eV of the filled states is 0.12 eV, between −0.12 and 0.00 eV from the Fermi level, at a point near k = (0.31, 0.02, 0.23). Bands are paired in order of energy, which understates a splitting where they cross. By its symmetry, a current is unpolarised in every direction. Here k is in the reciprocal axes of the conventional cell."]}, "run_times": {"this_property": ["r²SCAN single point with band energies (20 atoms, 200 k-points, bands at 125 k-points, spin-polarised): 3.5 min on 16 vCPUs (AMD EPYC).", "r²SCAN single point, 5 runs (spin-polarised): from 46 s (20 atoms, 96 k-points) to 12 min (40 atoms, 48 k-points) on 16 vCPUs (AMD EPYC), summing to 29 min.", "Together these used 8.6 vCPU-hours."]}}